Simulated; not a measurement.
{"formula": "V4W5", "space_group": "C2/m", "property": "plasma frequency and Fermi velocity", "method": {"name": "r²SCAN", "program": "The DFT code and BoltzTraP2 26.3.1", "known_error": "In our tests on 28 metals, its plasma frequencies missed the measured ones by 13% in the median and were mostly too high, most of all in the magnets Fe and FeSn, at 1.7 and 2.6 times the measured."}, "notes": ["BoltzTraP2 interpolated the bands from 9275 irreducible k-points. The sums over the Fermi surface are at 300 K, without spin–orbit coupling. The plasma frequency is Drude's, unscreened. All electrons are taken to have one mean free path λ, which isn't calculated. Correlations that make electrons heavier are left out."], "structure": {"cell": {"a": 9.308, "b": 4.338, "c": 8.013, "beta": 125.39}, "sites": [["V", "4i", 0.002, 0, 0.335], ["V", "4i", 0.3334, 0, 0.7765], ["W", "2a", 0, 0, 0], ["W", "4i", 0.3334, 0, 0.4454], ["W", "4i", 0.3342, 0, 0.112]], "relaxed_in": "r²SCAN", "starting_structure": "a calculated one from the Open Quantum Materials Database"}, "values": {"plasma_frequency_eV": 5.8, "rms_fermi_velocity_1e5_m_per_s": 5.24, "resistivity_times_mean_free_path_1e-16_ohm_m2": 8.63, "lowest_plasma_frequency_eV": 5.38, "highest_plasma_frequency_eV": 6.12, "resistivity_times_mean_free_path_along_best_axis_1e-16_ohm_m2": 7.94, "resistivity_times_mean_free_path_along_worst_axis_1e-16_ohm_m2": 9.45}, "ground_state": {"method": "r²SCAN", "program": "dft", "energy_above_hull_meV_per_atom": 0, "magnetic_order": "none"}, "notes_on_the_results": {"notes": ["The plasma frequency is 6.12 eV at 8° from the normal to the ab plane, 5.89 along b and 5.38 at 8° from a, with a root mean square of 5.80.", "The resistivity times λ is 7.94 × 10⁻¹⁶ Ω m² at 8° from the normal to the ab plane, 8.64 along b and 9.45 at 8° from a, with a harmonic mean of 8.63."]}, "run_times": {"this_property": ["r²SCAN single point with band energies, 17 runs (9 atoms, 324 k-points): from 8 s (bands at 320 k-points) to 31 s (bands at 1,325 k-points) on 16 vCPUs (AMD EPYC), summing to 5.1 min.", "BoltzTraP2, band interpolation and Boltzmann transport, 4 runs (9 atoms, 8 bands): from 8 s (414 irreducible k-points) to 76 s (3,117 irreducible k-points) on 4 vCPUs (AMD EPYC), summing to 1.8 min.", "BoltzTraP2, band interpolation and Boltzmann transport (9 atoms, 8 bands, 9,275 irreducible k-points): 4.4 min on 32 vCPUs (AMD EPYC).", "Together these used 3.8 vCPU-hours."]}}